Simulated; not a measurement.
{"formula": "Fe3Al13", "space_group": "R3c", "property": "orbital make-up of the electronic states", "method": {"name": "r²SCAN, with Löwdin's projections of the states", "program": "our DFT code", "known_error": "In our tests on 61 crystals, our DFT code and VASP agreed within 0.05 eV on a centre and 1 point on a share nine times in ten, but another choice of orbitals often changes a share by 10 to 60% of itself, and typically moves a centre by 0.1 eV, or by 0.3 for an early metal's d and 0.7 for a metal's p."}, "notes": ["Our DFT code projects the states on free atoms' orbitals, made orthogonal by Löwdin's method, and our own script averages over energy, so counts and shares are approximate.", "A shell's centre is the mean energy of the middle 80% of its filled states, over all its element's atoms, and its marks are the means around their 10% and 90% points. Its count includes its share of the bonds, so a formally empty shell has one too.", "Energies are from the Fermi level, and states are counted down to −12 eV, or −17 for Al 3p. A shell may have gaps between its marks, so its centre is a mean and needn't be a level. Weight in a distant band can pull a mark far out, and the centre too.", "Densities of states are of both spins, and are converged to about 5%, except beside narrow peaks and in dips. Those at the Fermi level are averaged over about 0.1 eV, so beside a steep edge they take in its tail.", "The rest of the states lies in shells that aren't named, such as most elements' outer s, or in no orbital, as between the atoms. Most metals' empty p shells aren't projected on, so their neighbours' counts and shares take in part of that weight.", "The remaining notes are on the crystal's structure and ground state.", "r²SCAN puts the magnetic metals Cr, Fe and Co too low in energy beside many of their compounds, so one that has been made can seem unstable, most of all where that element is among its competing phases."], "structure": {"cell": {"a": 14.385, "c": 7.644}, "sites": [["Fe", "18b", 0.001, 0.1736, 0], ["Al", "6a", 0, 0, 0.4895], ["Al", "18b", 0.0012, 0.3611, 0.497], ["Al", "18b", 0.0317, 0.1818, 0.3317], ["Al", "18b", 0.1668, 0.3348, 0.0833], ["Al", "18b", 0.1743, 0.0292, 0.6693]], "relaxed_in": "r²SCAN", "starting_structure": "a calculated one from the Open Quantum Materials Database"}, "values": {"filled_shells": {"Fe 3d": {"electrons_per_atom": 7.2, "centre_eV": -1.96, "lower_mark_eV": -3.8, "upper_mark_eV": -0.9}, "Al 3p": {"electrons_per_atom": 2.1, "centre_eV": -4.55, "lower_mark_eV": -9.0, "upper_mark_eV": -1.3}}, "states_at_the_fermi_level_per_eV_per_atom": 0.42, "mean_states_per_eV_per_atom_in_ranges_from_the_fermi_level": {"−1.5 to 0 eV": 0.48, "−0.3 to 0 eV": 0.3, "0 to 0.3 eV": 0.46, "0 to 1.5 eV": 0.4}, "shares_at_the_fermi_level_percent": {"Al 3p": 41, "Fe 3d": 39, "the rest": 20}, "states_at_the_fermi_level_per_eV_per_atom_of_its_element": {"Fe 3d": 0.87, "Al 3p": 0.21}}, "ground_state": {"method": "r²SCAN", "program": "our DFT code", "energy_above_hull_meV_per_atom": 15, "magnetic_order": "none"}, "notes_on_the_results": {"notes": ["Within 1.5 eV of the Fermi level the density of states, per eV and atom and averaged over about 0.1 eV, is highest (0.97) at −1.10 eV. Within 1.5 eV of the Fermi level it is lowest (0.17) at +0.45 eV."]}, "run_times": {"this_property": ["Our DFT code, r²SCAN single point with density of states (32 atoms, 6×6×6 k-mesh, 10×10×10 k-mesh for the density of states): 1.8 min on 16 vCPUs (AMD EPYC)."]}}